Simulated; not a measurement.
{"formula": "V2CSe2", "space_group": "P-3m1", "property": "electric field gradients and quadrupole couplings", "method": {"name": "r²SCAN+rVV10", "program": "dft", "known_error": "In our tests on 74 crystals, none a known magnet or with a U, 83 quadrupole couplings lay typically 10% from the measured ones, but small ones can be far off, and in four salts with nearly degenerate d orbitals Fe's Mössbauer splittings were mostly 1.6 to 3 times too large."}, "notes": ["The gradients are for atoms at rest. Vzz is the tensor's principal value of largest size. A coupling is the size of eQVzz/h, for the isotope's tabulated quadrupole moment Q (Stone, IAEA, INDC(NDS)-0833, 2021).", "The gradients are those of the magnetic state, whose order, uneven filling of the orbitals or slight distortion can give a site a gradient or an asymmetry that the structure's symmetry forbids. Where it makes a site's atoms differ, the largest is given. An NQR line leaves out the hyperfine field of that order, which would split it."], "caution": "Some of these results are doubtful; see the notes after them.", "structure": {"cell": {"a": 3.118, "c": 8.848}, "sites": [["V", "2d", "1/3", "2/3", 0.119], ["C", "1a", 0, 0, 0], ["Se", "2d", "1/3", "2/3", 0.6872]], "relaxed_in": "r²SCAN+rVV10", "starting_structure": "a guess, made by putting other elements into a known structure and scaling its cell"}, "values": {"sites": {"V": {"Vzz_1e21_V_per_m2": -0.86, "asymmetry": 0.23, "Vzz_axis": "along c", "isotope": "51V", "quadrupole_coupling_size_MHz": 1.08, "highest_NQR_line_MHz": 0.23}, "C": {"Vzz_1e21_V_per_m2": 0.33, "asymmetry": 0.1}, "Se": {"Vzz_1e21_V_per_m2": -14.3, "asymmetry": 0.03}}}, "ground_state": {"method": "r²SCAN+rVV10", "program": "dft", "energy_above_hull_meV_per_atom": 104, "magnetic_order": "antiferromagnetic", "kind_of_order_is_decided_in_this_method": false}, "notes_on_the_results": {"notes": ["By Löwdin's projections, V's d orbitals hold 3.85 electrons, and dxy + dx²−y² − (dxz + dyz)/2 − dz² is −0.02, with z along the axis of Vzz. These counts move charge from anions to cations, so they compare only between sites with like neighbours, and to about 0.03 electron. A positive imbalance makes Vzz more positive, but uneven p orbitals, which aren't counted, often outweigh it.", "At C and Se, a coarser mesh of k-points may change the gradient by up to a quarter, or by 0.04 × 10²¹ V/m² where it is small.", "The remaining notes are on the crystal's structure and ground state.", "The magnetic order is undecided, since the lowest states are too close to rank with confidence. DFT often gives a metal weak moments that the real one lacks, so this one's may not be real."]}, "run_times": {"this_property": ["r²SCAN+rVV10 single point with electric field gradients, 2 runs (10 atoms, spin-polarised): 2.3 min (1,200 k-points) and 5.8 min (2,640 k-points) on 16 vCPUs (Intel Xeon).", "r²SCAN+rVV10 single point (10 atoms, 768 k-points, spin-polarised): 88 s on 16 vCPUs (Intel Xeon).", "Together these used 2.6 vCPU-hours."]}}